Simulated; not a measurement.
{"formula": "CrFe3", "space_group": "Pm-3n", "property": "orbital make-up of the electronic states", "method": {"name": "r²SCAN, with Löwdin's projections of the states", "program": "our DFT code", "known_error": "In our tests on 61 crystals, our DFT code and VASP agreed within 0.05 eV on a centre and 1 point on a share nine times in ten, but another choice of orbitals often changes a share by 10 to 60% of itself, and typically moves a centre by 0.1 eV, or by 0.3 for an early metal's d and 0.7 for a metal's p."}, "notes": ["Our DFT code projects the states on free atoms' orbitals, made orthogonal by Löwdin's method, and our own script averages over energy, so counts and shares are approximate.", "A shell's centre is the mean energy of the middle 80% of its filled states, over all its element's atoms, and its marks are the means around their 10% and 90% points. Its count includes its share of the bonds, so a formally empty shell has one too.", "Energies are from the Fermi level, and states are counted down to −12 eV, or −17 for Cr 3d. A shell may have gaps between its marks, so its centre is a mean and needn't be a level. Weight in a distant band can pull a mark far out, and the centre too.", "Densities of states are of both spins, and are converged to about 5%, except beside narrow peaks and in dips. Those at the Fermi level are averaged over about 0.1 eV, so beside a steep edge they take in its tail.", "The rest of the states lies in shells that aren't named, such as most elements' outer s, or in no orbital, as between the atoms. Most metals' empty p shells aren't projected on, so their neighbours' counts and shares take in part of that weight.", "The remaining notes are on the crystal's structure and ground state.", "r²SCAN puts the magnetic metals Cr, Fe and Co too low in energy beside many of their compounds, so one that has been made can seem unstable, most of all where that element is among its competing phases.", "r²SCAN can give a metal moments that are too large, or that the real one lacks, and can choose the wrong order."], "structure": {"cell": {"a": 4.599}, "sites": [["Cr", "2a", 0, 0, 0], ["Fe", "6c", 0.25, 0, 0.5]], "relaxed_in": "r²SCAN", "starting_structure": "a calculated one from the Alexandria database"}, "values": {"filled_shells": {"Cr 3d": {"electrons_per_atom": 5.2, "centre_eV": -2.64, "lower_mark_eV": -4.4, "upper_mark_eV": -0.7}, "Fe 3d": {"electrons_per_atom": 6.7, "centre_eV": -2.96, "lower_mark_eV": -4.8, "upper_mark_eV": -1.1}}, "states_at_the_fermi_level_per_eV_per_atom": 0.52, "mean_states_per_eV_per_atom_in_ranges_from_the_fermi_level": {"−1.5 to 0 eV": 0.86, "−0.3 to 0 eV": 0.53, "0 to 0.3 eV": 0.64, "0 to 1.5 eV": 0.98}, "shares_at_the_fermi_level_percent": {"Fe 3d": 53, "Cr 3d": 29, "the rest": 18}, "states_at_the_fermi_level_per_eV_per_atom_of_its_element": {"Cr 3d": 0.61, "Fe 3d": 0.37}}, "ground_state": {"method": "r²SCAN", "program": "our DFT code", "energy_above_hull_meV_per_atom": 100, "magnetic_order": "ferrimagnetic"}, "notes_on_the_results": {"notes": ["Within 1.5 eV of the Fermi level the density of states, per eV and atom and averaged over about 0.1 eV, is highest (2.40) at the upper end of that range. Within 1.5 eV of the Fermi level it is lowest (0.45) at +0.50 eV."]}, "run_times": {"this_property": ["Our DFT code, r²SCAN single point with density of states (8 atoms, 8×8×8 k-mesh, 14×14×14 k-mesh for the density of states, spin-polarised): 65 s on 4 vCPUs (AMD EPYC)."]}}